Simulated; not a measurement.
{"formula": "MgZn2Te3", "space_group": "Cc", "property": "point defect", "of": {"defect": "Al on Zn's site", "site": ["Zn", "4a", 0.0011, 0.417, -0.0005]}, "method": {"name": "HSE06 supercell at one k-point, with the atoms held where r²SCAN+rVV10 left them after a search in PBEsol, and corrected for its size", "program": "VASP 6.6.1, with our DFT code for the band gap and the permittivities, and pydefect 0.10.1 for the correction", "known_error": "Twenty donors' levels were 0.13 eV from measured ones on average, but the eight deeper than 0.1 eV were 0.3 off and the worst 1.2."}, "notes": ["Charges from +1 to −1 were calculated, in a supercell of 48 atoms whose images lie 11.6 Å apart. There, at one mean-value k-point, away from Γ, VASP relaxed 13 defect structures with PBEsol, and then, with r²SCAN+rVV10, the best at each charge that the defect held. A relaxation stops, often at its first step in the second functional, once it is predicted to gain under 4 meV more in the first or 8 meV in the second, and that gain is counted. One that runs out of steps may have up to 50 meV left. The size correction (after Kumagai and Oba) uses a static permittivity of 9.2 to 9.3 by axis. Of two sites it is on the one that is lowest at a charge of +1, by 0.01 eV in PBEsol. Its other charges were started only there, and on another site its levels may differ.", "Only the nearest neighbours are listed, so longer bonds may be left out.", "The remaining notes are on the crystal's structure and ground state.", "The gap in r²SCAN+rVV10 is typically 20 to 30% too narrow, by our tests.", "With spin–orbit coupling a gap in r²SCAN+rVV10 is usually too narrow, so it needn't be nearer the real one than the gap without."], "caution": "Some of these results are doubtful; see the notes after them.", "structure": {"cell": {"a": 7.594, "b": 13.187, "c": 7.57, "beta": 109.24}, "sites": [["Mg", "4a", 0, 0.0854, 0], ["Zn", "4a", 0.0005, 0.2537, 0.4993], ["Zn", "4a", 0.0011, 0.417, -0.0005], ["Te", "4a", 0.3681, 0.4094, 0.1139], ["Te", "4a", 0.3702, 0.2424, 0.6284], ["Te", "4a", 0.3875, 0.082, 0.1295]], "relaxed_in": "r²SCAN+rVV10", "starting_structure": "a calculated one from the Alexandria database"}, "values": {"host_band_gap_eV": 2.59, "stable_charges": [1, -1], "transition_levels": [{"charges": "+1/-1", "above_valence_band_eV": 2.31, "below_conduction_band_eV": 0.27}]}, "ground_state": {"method": "r²SCAN+rVV10", "program": "our DFT code", "energy_above_hull_meV_per_atom": 15, "magnetic_order": "none"}, "notes_on_the_results": {"notes": ["VASP then ran HSE06 on four of the defect's structures and on the perfect cell, with the atoms held. Those are the states that were stable in r²SCAN or might become so, and the hybrid hasn't tested any other charge. The valence-band top is the perfect cell's highest level, moved by r²SCAN's step from its k-point to the true top, and the gap of 2.6 eV is HSE06's by our DFT code. These values leave out spin–orbit coupling, which narrows the ground state's gap by 0.25 eV.", "As the Fermi level rises through the gap, the defect's charge goes from +1 to −1. (+1/−1) lies 2.31 eV above the valence-band top and 0.27 eV below the conduction-band bottom. It takes more than one electron at once (negative U), and there the charge 0 lies 0.25 eV higher by a hydrogen-like estimate.", "Counting from the valence-band top, the study from r²SCAN+rVV10's energies, in the same gap, has (+1/−1) at 2.27 eV.", "At a charge of +1, it has 4 Te at 2.66 Å, where Zn had 4 Te at 2.64 Å. At a charge of −1, it has 3 Te at 2.72 to 2.79 Å and 2 Mg at 2.92 to 2.95 Å, where Zn had 4 Te at 2.64 Å (of which 1 Te is now 4.16 Å away), and lies 1.7 Å off the site.", "HSE06 often makes so wide a gap too narrow, by a few tenths of an eV or, in the widest, by over 2 eV, so levels may lie further from one edge or both than is given, and one just inside the true gap may be missed."]}, "run_times": {"this_property": ["Our DFT code, r²SCAN single point, 2 runs (12 atoms): 14 s (3×3×3 k-mesh) and 23 s (5×5×5 k-mesh) on 4 vCPUs.", "Our DFT code, r²SCAN single point with band energies, 3 runs (12 atoms): from 13 s (3×3×3 k-mesh, bands at 5 k-points) to 76 s (4×4×4 k-mesh, bands at 4 k-points) on 4 vCPUs, summing to 1.9 min.", "Our DFT code, HSE06 single point with band energies (12 atoms, 3×3×3 k-mesh, bands at 3 k-points): 2.2 min on 16 vCPUs (AMD EPYC).", "Our DFT code, r²SCAN DFPT Γ-point phonons, permittivity and Born charges with their ground state (12 atoms, 36 k-points, 6×6×6 k-mesh for the density and further k-points of its own for the field's response): 9 s on one H100 GPU.", "pydefect, finite-size charge corrections, 17 runs: 2 to 3 s each on 4 vCPUs, summing to 38 s.", "Its runs, timed or not, include those on the perfect crystal, and the semilocal search for the defect's structures."]}}